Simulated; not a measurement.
{"what": "The passage of one Re atom through monolayer h-BN with a single B vacancy whose 3 rim atoms are replaced by O.", "series": ["Metals through monolayer h-BN with a single B vacancy whose 3 rim atoms are replaced by O (the metal changes)", "Re through openings in monolayer h-BN (the opening changes)"], "method": "Plane-wave PAW DFT in our DFT code, with a smooth cutoff about 540 eV, Gaussian smearing of 0.01 eV, a dipole correction and a search for lower electronic states at each minimum and top. Structures, and every value that names no other method, are from r²SCAN+rVV10 on Γ alone, at its own lattice constant. The values of HSE06+rVV10, rev-vdW-DF2, RPBE are single points at those structures, and not their own minima or saddles. HSE06's rVV10 has our DFT code's own fitted damping. RPBE has no dispersion. The periodic cell is neutral, with one guest, and the sheet free-standing, with no substrate, metal film or field. Energies are static, with no zero-point or thermal terms, and with collinear spin and no spin–orbit coupling.", "search": "The learned potential PET-MAD-S 1.6 proposed the structures: it dropped the atom on up to ten spots of each face (or of one, where they're alike) and put it at 16 random places in the sheet, all within 2.3 Å of the defect's middle, and relaxed 12 ways through, of which 1 had its minima relaxed in DFT. The minima and tops given here were then relaxed in r²SCAN+rVV10, with every atom free and the cell fixed, the tops by a climbing elastic band. The atom was also dropped into the widest channel in r²SCAN+rVV10 itself. The path is the lowest over all those hops, which may be joined through copies by symmetry. Hops that looked far lower than the highest weren't climbed. No path was tried on which the atom stays behind in place of one of the sheet's, so a lower route may exist.", "lab_check": "The barriers are unchecked, as we found no measured one for a metal's passage through a known opening. Against related measurements, mostly on supported sheets or bulk crystals, r²SCAN+rVV10 missed two of our marks. Taking a top under the free atom's energy plus 0.3 eV as passable, it gave 4 of 5 reported outcomes (3 of them inferred with DFT's help), but not the only one that was blocked, Au at bilayer silica. For K on graphene it gave a binding 46% (0.46 eV) stronger, and a height just over 7% lower, than those on graphite, against marks of 25% and 7%. It met our marks on 6 bond lengths in graphene's holes (1.2% off on average; 4 are EXAFS fits of N-doped carbon powders) and on adatoms' sites and magnetism (5 of 6 right, but not Co's site).", "known_errors": "The search can miss a lower path or minimum. A second one, with other random starts and twice the effort, moved 5 of 58 random cases' barriers by over 0.1 eV: one down by 0.4 eV (53%), and four up by 8 to 14%. Another learned potential led DFT to a barrier over 0.1 eV lower in 2 of 27 (by 4 to 5%), and to such a deeper minimum in 1 of 28 (by 7% of its binding). Cells about twice as large moved 10 barriers by 0.05 eV on average (1.5% of their mean, but 45% of the smallest), and their binding energies by up to 7%, though the cases that depend most on the k-mesh weren't among them. In 4 cases VASP, on the same structures, differed by up to 0.02 eV in the barrier (at most 8%) and up to 0.13 eV in the binding energy (29% of that one).", "definitions": "A minimum counts if the guest has pulled none of the sheet's atoms from its place and lies within 3.1 Å of the defect's axis, or else only where no other was found. A landing is the lowest such one that an atom dropped from that side relaxed into, which can lie within the sheet, or at which the proposed paths stopped at over 0.5 Å from the middle on that side, if the way from there has the same top. A barrier is the path's top over that landing, so it leaves out the energy to get away again afterwards. The binding energy is the free atom's and the empty sheet's, less that of the deepest minimum that counts, which needn't lie on the path. A height is over the sheet's middle plane, as that lies about the atom. The solid metal is hcp Re.", "doubts": ["Some of these results are doubtful; see the notes after them."], "empty_sheet": {"cell": "O3B35N33", "unstrained_lattice_constant_A": 2.499, "faces_are_alike": true, "widest_straight_channel_radius_to_the_nuclei_A": 1.54, "buckling_A": 0.01, "cell_moment_muB": {"r²SCAN+rVV10": 0.0, "HSE06+rVV10": 0.0, "rev-vdW-DF2": 0.0, "RPBE": 0.0}, "highest_filled_and_lowest_empty_level_from_the_upper_vacuum_eV": {"r²SCAN+rVV10": [-6.14, -0.83], "HSE06+rVV10": [-6.69, -1.02]}, "about": "This is the lowest form that was found from starts near the plain cut. One whose atoms have hopped to other sites could be lower.", "largest_move_as_the_opening_relaxed_A": 0.1}, "free_atom_moment_muB": {"r²SCAN+rVV10": 5.0, "HSE06+rVV10": 5.0, "rev-vdW-DF2": 5.0, "RPBE": 5.0}, "outcome": "A trap lies on the path, out of which the atom has to climb about 2.0 eV in r²SCAN+rVV10, more than the barrier from above. In r²SCAN+rVV10 the cell's moment is 5 μB at the upper landing and 3 at the top, so the barrier assumes that the spin changes freely on the way. In its deepest minimum the guest has opened a bond of the sheet, and pushed one O 2.5 Å from its site. That minimum still counts, as each atom keeps at least half of its bonds.", "energies": {"barrier_from_above_eV": {"r²SCAN+rVV10": 1.8, "HSE06+rVV10": 2.11, "rev-vdW-DF2": 1.49, "RPBE": 1.89}, "binding_energy_eV": {"r²SCAN+rVV10": 0.55, "HSE06+rVV10": 0.11, "rev-vdW-DF2": 0.58, "RPBE": -0.07}, "top_over_the_free_atom_eV": {"r²SCAN+rVV10": 1.47, "HSE06+rVV10": 1.86, "rev-vdW-DF2": 1.27, "RPBE": 2.13}, "top_over_the_deepest_minimum_eV": {"r²SCAN+rVV10": 2.02, "HSE06+rVV10": 1.96, "rev-vdW-DF2": 1.85, "RPBE": 2.07}, "deepest_minimum_over_the_solid_metal_eV": {"r²SCAN+rVV10": 7.41}, "top_over_the_solid_metal_eV": {"r²SCAN+rVV10": 9.43}, "deepest_minimum_over_an_adatom_on_the_perfect_sheet_eV": {"r²SCAN+rVV10": -0.32, "HSE06+rVV10": 0.1, "rev-vdW-DF2": -0.39, "RPBE": -0.1}, "top_over_an_adatom_on_the_perfect_sheet_eV": {"r²SCAN+rVV10": 1.69, "HSE06+rVV10": 2.07, "rev-vdW-DF2": 1.46, "RPBE": 1.97}}, "agreement": {"barrier_from_above": "The 4 functionals span 0.62 eV (34% of r²SCAN+rVV10's value), and agree on the sign.", "binding_energy": "The 4 functionals span 0.65 eV (118% of r²SCAN+rVV10's value), and differ in sign.", "top_over_the_free_atom": "The 4 functionals span 0.86 eV (59% of r²SCAN+rVV10's value), and agree on the sign."}, "landing_from_above": {"height_A": 2.63, "nearest_neighbours_A": {"O": [3.04, 3.04, 3.05]}, "guest_hirshfeld_moment_muB": 4.91, "guest_bader_charge_e": 0.05, "largest_move_of_a_sheet_atom_A": 0.01, "cell_moment_muB": {"r²SCAN+rVV10": 5.0, "HSE06+rVV10": 5.0, "rev-vdW-DF2": 5.0, "RPBE": 5.0}, "highest_filled_and_lowest_empty_level_from_the_upper_vacuum_eV": {"r²SCAN+rVV10": [-4.25, -2.54], "HSE06+rVV10": [-4.4, -1.89]}}, "deepest_minimum": {"height_A": -0.88, "nearest_neighbours_A": {"O": [1.9, 2.2, 2.33], "B": [2.06, 2.2]}, "guest_hirshfeld_moment_muB": 2.37, "guest_bader_charge_e": 0.76, "sheet_bonds_opened": ["B–O from 1.37 to 3.03 Å"], "largest_move_of_a_sheet_atom_A": 2.47, "cell_moment_muB": {"r²SCAN+rVV10": 3.0, "HSE06+rVV10": 3.0, "rev-vdW-DF2": 3.0, "RPBE": 3.0}, "highest_filled_and_lowest_empty_level_from_the_upper_vacuum_eV": {"r²SCAN+rVV10": [-3.79, -2.38], "HSE06+rVV10": [-4.47, -2.01]}}, "top_of_the_path": {"height_A": 1.11, "nearest_neighbours_A": {"O": [2.02, 2.22, 2.25], "B": [2.11, 2.17]}, "guest_hirshfeld_moment_muB": 2.47, "guest_bader_charge_e": 0.69, "sheet_bonds_opened": ["B–O from 1.37 to 2.35 Å"], "largest_move_of_a_sheet_atom_A": 1.15, "cell_moment_muB": {"r²SCAN+rVV10": 3.0, "HSE06+rVV10": 3.0, "rev-vdW-DF2": 1.0, "RPBE": 1.0}, "highest_filled_and_lowest_empty_level_from_the_upper_vacuum_eV": {"r²SCAN+rVV10": [-3.53, -3.0], "HSE06+rVV10": [-3.94, -2.66]}, "energy_of_bending_the_sheet_alone_eV": 5.77}, "path": {"about": "From above to below, in r²SCAN+rVV10. Energies count from the landing from above, and the images' include the smearing's entropy.", "steps": [{"minimum_eV": 0.0, "height_A": 2.63, "nearest_neighbours_A": {"O": [3.04, 3.04, 3.05]}}, {"hop": "climbed", "top_eV": 0.2, "images_height_A": [2.63, 2.59, 2.48, 2.16, 1.93], "images_eV": [0.0, 0.01, 0.06, 0.2, 0.14], "images_cell_moment_muB": [5.0, 5.0, 5.0, 5.0, 5.0]}, {"minimum_eV": 0.14, "height_A": 1.93, "nearest_neighbours_A": {"B": [2.31], "O": [2.38]}}, {"hop": "climbed", "top_eV": 1.79, "images_height_A": [1.93, 2.63, 1.9, 1.12, 0.83], "images_eV": [0.14, 0.0, 0.17, 1.79, 1.55], "images_cell_moment_muB": [5.0, 5.0, 5.0, 1.0, 1.0], "its_dips_relaxed": [{"minimum_eV": 0.0, "height_A": 2.63, "nearest_neighbours_A": {"O": [3.05, 3.05, 3.05]}}]}, {"minimum_eV": 1.55, "height_A": 0.83, "nearest_neighbours_A": {"O": [2.06, 2.15, 2.18], "B": [2.11, 2.15, 2.45], "N": [2.34]}}, {"hop": "climbed", "top_eV": 1.8, "images_height_A": [0.83, 1.12, 1.63, 1.61, 1.11, 0.83, -0.05, -0.8, -0.88], "images_eV": [1.55, 1.79, 0.59, 0.65, 1.8, 1.55, 0.97, -0.17, -0.22], "images_cell_moment_muB": [1.0, 3.0, 3.0, 3.0, 3.0, 1.0, 3.0, 3.0, 3.0], "its_dips_relaxed": [{"minimum_eV": 0.14, "height_A": 1.92, "nearest_neighbours_A": {"B": [2.32], "O": [2.38]}}]}, {"minimum_eV": -0.22, "height_A": -0.88, "nearest_neighbours_A": {"O": [1.9, 2.2, 2.33], "B": [2.06, 2.2]}}, {"hop": "climbed", "top_eV": 1.48, "images_height_A": [-0.88, -0.81, -0.1, 0.21, 0.7, 0.88], "images_eV": [-0.22, 0.41, 1.48, 1.29, 0.01, -0.22], "images_cell_moment_muB": [3.0, 1.0, 1.0, 1.0, 3.0, 3.0]}, {"minimum_eV": -0.22, "height_A": 0.88, "nearest_neighbours_A": {"O": [1.9, 2.2, 2.33], "B": [2.06, 2.2]}}, {"hop": "a copy of another by symmetry", "top_eV": 1.8, "images_height_A": [0.88, 0.8, 0.05, -0.83, -1.11, -1.61, -1.63, -1.12, -0.83], "images_eV": [-0.22, -0.17, 0.97, 1.55, 1.8, 0.65, 0.59, 1.79, 1.55], "images_cell_moment_muB": [3.0, 3.0, 3.0, 1.0, 3.0, 3.0, 3.0, 3.0, 1.0], "its_dips_relaxed": [{"minimum_eV": 0.14, "height_A": -1.92, "nearest_neighbours_A": {"B": [2.32], "O": [2.38]}}]}, {"minimum_eV": 1.55, "height_A": -0.83, "nearest_neighbours_A": {"O": [2.06, 2.15, 2.18], "B": [2.11, 2.15, 2.45], "N": [2.34]}}, {"hop": "climbed", "top_eV": 1.67, "images_height_A": [-0.83, -1.07, -1.49, -1.86, -1.93], "images_eV": [1.55, 1.67, 0.82, 0.21, 0.14], "images_cell_moment_muB": [1.0, 3.0, 5.0, 5.0, 5.0]}, {"minimum_eV": 0.14, "height_A": -1.93, "nearest_neighbours_A": {"B": [2.31], "O": [2.38]}}, {"hop": "a copy of another by symmetry", "top_eV": 0.2, "images_height_A": [-1.93, -2.16, -2.48, -2.59, -2.63], "images_eV": [0.14, 0.2, 0.06, 0.01, 0.0], "images_cell_moment_muB": [5.0, 5.0, 5.0, 5.0, 5.0]}, {"minimum_eV": 0.0, "height_A": -2.63, "nearest_neighbours_A": {"O": [3.04, 3.04, 3.05]}}], "crosses_this_far_from_the_axis_A": 0.6}, "structures": {"about": "Cartesian positions in Å, from r²SCAN+rVV10, of the guest and of 24 of the sheet's atoms about its way.", "cell": [[14.996, 0.0, 0.0], [-7.498, 12.987, 0.0], [0.0, 0.0, 14.0]], "empty": ["O 1.34 -0.77 0.00", "B -1.22 2.17 0.00", "O 0.00 1.54 0.00", "N -1.25 3.62 0.00", "B 1.27 -2.14 0.00", "N 2.51 -2.89 0.00", "B 2.49 -0.03 0.00", "N 3.76 -0.73 0.00", "B 1.22 2.17 0.00", "N 2.46 1.42 0.00", "B 0.00 4.34 0.00", "N 1.25 3.62 0.00", "B 3.76 -2.17 0.00", "B 5.00 0.00 0.00", "B 3.72 2.15 0.00", "N -3.76 -0.73 0.00", "B -3.76 -2.17 0.00", "N -2.51 -2.89 0.00", "B -2.49 -0.03 0.00", "O -1.34 -0.77 0.00", "N -2.46 1.42 0.00", "B 0.00 -4.30 0.00", "B -1.27 -2.14 0.00", "N 0.00 -2.84 0.00"], "landing_from_above": ["Re 0.00 0.00 2.63", "O 1.33 -0.77 0.00", "B -1.22 2.18 0.00", "O 0.00 1.54 0.00", "N -1.25 3.62 -0.01", "B 1.27 -2.15 0.00", "N 2.51 -2.89 -0.01", "B 2.50 -0.03 0.00", "N 3.76 -0.73 -0.01", "B 1.22 2.18 0.00", "N 2.46 1.42 -0.01", "B 0.00 4.34 0.00", "N 1.25 3.62 -0.01", "B 3.76 -2.17 0.00", "B 5.00 0.00 0.00", "B 3.73 2.15 0.00", "N -3.76 -0.73 -0.01", "B -3.76 -2.17 0.00", "N -2.51 -2.89 -0.01", "B -2.50 -0.03 0.00", "O -1.33 -0.77 0.00", "N -2.46 1.42 -0.01", "B 0.00 -4.30 0.00", "B -1.27 -2.15 0.00", "N 0.00 -2.84 0.00"], "deepest_minimum": ["Re 0.54 -0.48 -1.32", "O 2.14 0.01 -2.20", "B -1.21 2.18 -0.18", "O 0.04 1.57 -0.35", "N -1.25 3.60 -0.03", "B 1.15 -2.25 -0.45", "N 2.45 -2.89 -0.28", "B 2.60 0.13 -0.86", "N 3.74 -0.71 -0.40", "B 1.29 2.23 -0.16", "N 2.50 1.51 -0.25", "B 0.00 4.34 0.08", "N 1.25 3.63 0.09", "B 3.70 -2.14 -0.29", "B 4.97 -0.01 -0.16", "B 3.74 2.18 -0.02", "N -3.75 -0.75 0.02", "B -3.78 -2.19 0.15", "N -2.54 -2.93 0.21", "B -2.50 -0.06 -0.12", "O -1.33 -0.85 -0.21", "N -2.44 1.39 -0.16", "B -0.03 -4.37 0.16", "B -1.30 -2.26 0.02", "N -0.06 -2.94 0.01"], "top_of_the_path": ["Re 0.79 -0.10 0.77", "O 1.33 -0.52 -1.13", "B -1.23 2.21 -0.17", "O 0.00 1.61 -0.41", "N -1.25 3.63 -0.11", "B 1.23 -2.15 0.57", "N 2.48 -2.86 0.28", "B 2.49 -0.03 -0.56", "N 3.76 -0.75 -0.34", "B 1.26 2.24 -0.34", "N 2.47 1.46 -0.34", "B 0.00 4.36 -0.12", "N 1.25 3.66 -0.20", "B 3.72 -2.16 -0.02", "B 4.99 -0.02 -0.21", "B 3.74 2.16 -0.18", "N -3.72 -0.74 0.08", "B -3.75 -2.19 0.10", "N -2.51 -2.92 0.16", "B -2.47 -0.04 0.11", "O -1.29 -0.82 0.30", "N -2.43 1.41 0.00", "B -0.01 -4.35 0.27", "B -1.27 -2.24 0.29", "N -0.03 -2.92 0.40"]}, "notes_on_the_results": {"doubts": ["The top is a crossing of two electronic states, and not a smooth saddle. Other functionals would put that crossing elsewhere, so their single points there are probably too low."]}, "run_times": ["relaxation with r²SCAN+rVV10 in our DFT code (2 atoms): 4 s on 8 vCPUs (AMD EPYC).", "starting structures, relaxed by the learned potential PET-MAD-S 1.6 (71 atoms): 59 s on 4 vCPUs (AMD EPYC).", "r²SCAN+rVV10 relaxations in our DFT code, with searches for lower electronic states, 15 runs (71 to 72 atoms): 30 to 862 s each on 16 vCPUs (AMD EPYC, AMD EPYC 9755, Intel Xeon).", "a search for resting places and paths, by the learned potential PET-MAD-S 1.6 (72 atoms): 1,077 s on 8 vCPUs (Intel Xeon).", "r²SCAN+rVV10 climbing elastic band in our DFT code, with a search for lower electronic states at its top, 5 runs (72 atoms): 288 to 5,556 s each on 16 vCPUs (AMD EPYC, Intel Xeon).", "single points in our DFT code, with searches for lower electronic states, by r²SCAN+rVV10, rev-vdW-DF2, RPBE, 5 runs (1 to 72 atoms): 58 to 601 s each on 16 vCPUs (AMD EPYC, Intel Xeon).", "HSE06+rVV10 single point in our DFT code, started from r²SCAN+rVV10's, with searches for lower electronic states, 4 runs (1 to 72 atoms): 16 to 34 s each on one H100.", "single points in our DFT code, with searches for lower electronic states, by r²SCAN+rVV10 (71 atoms): 160 s on 16 vCPUs (Intel Xeon).", "HSE06+rVV10 single point in our DFT code, started from r²SCAN+rVV10's, with searches for lower electronic states (71 atoms): 20 s on one H200.", "r²SCAN+rVV10 relaxation of the solid metal in our DFT code (2 atoms): 21 s on 8 vCPUs (AMD EPYC 9755)."]}